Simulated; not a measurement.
{"formula": "FeIn(AsO4)2", "space_group": "I-4m2", "property": "altermagnetism and spin splitting", "method": {"name": "r²SCAN+U (U = 2.5 eV on Fe)", "program": "dft", "known_error": "Its classing of a given order agreed with a second analysis for all 137 antiferromagnets in our tests, so it is as sure as the calculated order and structure."}, "notes": ["The remaining notes are on the crystal's structure and ground state.", "In our tests on oxides, the gap in r²SCAN with a U missed measured ones by 0.5 eV on average, and was about as often too wide as too narrow.", "r²SCAN+U can choose the wrong magnetic order, or give one to a crystal that really has none."], "structure": {"cell": {"a": 6.682, "c": 6.151}, "sites": [["Fe", "2a", 0, 0, 0], ["In", "2c", 0, 0.5, 0.25], ["As", "2b", 0, 0, 0.5], ["As", "2d", 0, 0.5, 0.75], ["O", "8i", 0.1832, 0, 0.6878], ["O", "8i", 0.3087, 0, 0.0694]], "relaxed_in": "r²SCAN+U (U = 2.5 eV on Fe)", "starting_structure": "a calculated one from the Alexandria database"}, "values": {"is_altermagnet": false, "largest_spin_moment_within_a_sphere_μB": 4.12}, "ground_state": {"method": "r²SCAN+U", "program": "dft", "energy_above_hull_meV_per_atom": 75, "magnetic_order": "antiferromagnetic"}, "notes_on_the_results": {"notes": ["In the calculated order, spins are opposed in half of the Fe–Fe pairs at 5.64 Å and in none at 6.15 Å. The real crystal's pattern can be another.", "It isn't an altermagnet, since a translation takes one spin's atoms to the other's, which makes the two spins' bands the same at every k-point. None of the orders that were searched is one."]}}